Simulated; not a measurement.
{"formula": "K2ZnGeF6", "space_group": "R-3", "property": "orbital make-up of the electronic states", "method": {"name": "r²SCAN, with Löwdin's projections of the states", "program": "our DFT code", "known_error": "In our tests on 61 crystals, our DFT code and VASP agreed within 0.05 eV on a centre and 1 point on a share nine times in ten, but another choice of orbitals often changes a share by 10 to 60% of itself, and typically moves a centre by 0.1 eV, or by 0.3 for an early metal's d and 0.7 for a metal's p."}, "notes": ["Our DFT code projects the states on free atoms' orbitals, made orthogonal by Löwdin's method, and our own script averages over energy, so counts and shares are approximate.", "A shell's centre is the mean energy of the middle 80% of its filled states, over all its element's atoms, and its marks are the means around their 10% and 90% points. Its count includes its share of the bonds, so a formally empty shell has one too.", "What a shell has below the lowest energy that is counted, as in the 2s bands of N, O and F, is left out, so its count can be short.", "In our tests against measurement (in arXiv:1505.05245 and arXiv:2007.11150), r²SCAN put the d states of Zn and Cd 1.6 to 3.2 eV too high.", "Energies are from the valence-band top, and states are counted down to −12 eV, or −17 for K 3p, Zn 3d and Ge 4s. A shell may have gaps between its marks, so its centre is a mean and needn't be a level. Weight in a distant band can pull a mark far out, and the centre too.", "The shares of the highest filled and the lowest empty state are means over any states that are degenerate with them. Those within 0.3 eV can differ, since a flatter band nearby can outweigh that state.", "The remaining notes are on the crystal's structure and ground state.", "The gap of a halide in r²SCAN is typically 25 to 35% too narrow, by our tests."], "caution": "Some of these results are doubtful; see the notes after them.", "values": {"filled_shells": {"K 3p": {"electrons_per_atom": 6.0, "centre_eV": -12.63, "lower_mark_eV": -12.7, "upper_mark_eV": -12.6}, "Zn 3d": {"electrons_per_atom": 9.9, "centre_eV": -4.77, "lower_mark_eV": -6.3, "upper_mark_eV": -2.9}, "Ge 4s": {"electrons_per_atom": 1.8, "centre_eV": -4.72, "lower_mark_eV": -8.5, "upper_mark_eV": -0.2}, "Ge 4p": {"electrons_per_atom": 0.8, "centre_eV": -5.37, "lower_mark_eV": -6.6, "upper_mark_eV": -3.3}, "F 2p": {"electrons_per_atom": 5.7, "centre_eV": -4.26, "lower_mark_eV": -6.2, "upper_mark_eV": -3.1}}, "shares_within_0.3_eV_of_the_valence_band_top_percent": {"F 2p": 52, "Ge 4s": 38, "Zn 3d": 7, "the rest": 3}, "shares_within_0.3_eV_of_the_conduction_band_bottom_percent": {"Ge 4p": 52, "F 2p": 7, "Ge 4s": 1, "the rest": 41}, "shares_of_the_highest_filled_state_percent": {"F 2p": 52, "Ge 4s": 36, "Zn 3d": 9, "the rest": 3}, "shares_of_the_lowest_empty_state_percent": {"Ge 4p": 53, "F 2p": 6, "the rest": 41}}, "structure": {"cell": {"a": 5.976, "c": 14.422}, "sites": [["K", "6c", 0, 0, 0.249], ["Zn", "3a", 0, 0, 0], ["Ge", "3b", 0, 0, 0.5], ["F", "18f", 0.0158, 0.465, 0.7471]], "relaxed_in": "r²SCAN", "starting_structure": "a calculated one from the Alexandria database"}, "ground_state": {"method": "r²SCAN", "program": "our DFT code", "energy_above_hull_meV_per_atom": 151, "magnetic_order": "none"}, "notes_on_the_results": {"notes": ["The highest energy at which K 3p holds most of the states is −12.55 eV, and the next band begins 3.70 eV above that.", "The rest of the states lies in shells that aren't named, such as most elements' outer s, or in no orbital, as between the atoms. At the conduction-band bottom it is so large that the named shells are a poor description. Most metals' empty p shells aren't projected on, so their neighbours' counts and shares take in part of that weight."]}, "run_times": {"this_property": ["Our DFT code, r²SCAN single point with density of states (10 atoms, 5×5×5 k-mesh, 12×12×12 k-mesh for the density of states): 13 s on 16 vCPUs (Intel Xeon)."]}}